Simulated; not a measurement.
{"formula": "Ta2TeSe2", "space_group": "P2_1/m", "property": "plasma frequency and Fermi velocity", "method": {"name": "r²SCAN", "program": "The DFT code and BoltzTraP2 26.3.1", "known_error": "In our tests on 28 metals, its plasma frequencies missed the measured ones by 13% in the median and were mostly too high, most of all in the magnets Fe and FeSn, at 1.7 and 2.6 times the measured."}, "notes": ["BoltzTraP2 interpolated the bands from 15314 irreducible k-points. The sums over the Fermi surface are at 300 K, without spin–orbit coupling. The plasma frequency is Drude's, unscreened. All electrons are taken to have one mean free path λ, which isn't calculated. Correlations that make electrons heavier are left out."], "structure": {"cell": {"a": 6.721, "b": 3.548, "c": 9.533, "beta": 104.99}, "sites": [["Ta", "2e", 0.1138, 0.25, 0.1256], ["Ta", "2e", 0.335, 0.25, 0.508], ["Te", "2e", 0.9813, 0.25, 0.6608], ["Se", "2e", 0.5119, 0.25, 0.2974], ["Se", "2e", 0.7291, 0.25, 0.0068]], "relaxed_in": "r²SCAN", "starting_structure": "a calculated one, made by putting other elements into a structure from the Materials Project or the Crystallography Open Database and relaxing it with the learned potential PET-OMat"}, "values": {"plasma_frequency_eV": 1.6, "rms_fermi_velocity_1e5_m_per_s": 2.37, "resistivity_times_mean_free_path_1e-16_ohm_m2": 51.3, "lowest_plasma_frequency_eV": 1.04, "highest_plasma_frequency_eV": 2.26, "resistivity_times_mean_free_path_along_best_axis_1e-16_ohm_m2": 28.7, "resistivity_times_mean_free_path_along_worst_axis_1e-16_ohm_m2": 91.7}, "ground_state": {"method": "r²SCAN", "program": "dft", "energy_above_hull_meV_per_atom": 13, "magnetic_order": "none"}, "notes_on_the_results": {"notes": ["The plasma frequency is 2.26 eV along b, 1.20 at 13° from the normal to the ab plane and 1.04 at 13° from a, with a root mean square of 1.60. On their own k-mesh, these sums have 0.38 states per eV and atom at the Fermi level.", "The resistivity times λ is 28.7 × 10⁻¹⁶ Ω m² along b, 78.2 at 4° from [101] and 91.7 at 21° from a, with a harmonic mean of 51.3."]}, "run_times": {"this_property": ["r²SCAN single point with band energies, 22 runs (10 atoms, 192 k-points): from 11 s (bands at 100 k-points) to 52 s (bands at 1,701 k-points) on 16 vCPUs (AMD EPYC), summing to 13 min.", "BoltzTraP2, band interpolation and Boltzmann transport, 4 runs (10 atoms, 5 bands): from 3 s (100 irreducible k-points) to 16 s (1,917 irreducible k-points) on 4 vCPUs (AMD EPYC), summing to 27 s.", "BoltzTraP2, band interpolation and Boltzmann transport, 2 runs (10 atoms, 5 bands): 66 s (5,358 irreducible k-points) and 12 min (15,314 irreducible k-points) on 32 vCPUs (AMD EPYC).", "Together these used 10 vCPU-hours."]}}